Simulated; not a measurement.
{"material": "Cmcm TiSi₂(021) on Fm-3m NiSi₂(110)", "family": "joints between two conductors", "design": {"substrate": "NiSi2", "film": "TiSi2 Cmcm", "fit": 1}, "method": "One abrupt interface between two stoichiometric slabs in vacuum, at 0 K, with the film strained to the substrate. Indices are on the axes of each space group's standard setting. Each crystal was relaxed beforehand in r²SCAN+rVV10 in VASP. The learned potential PET-MAD ranked its faces and endings, and with D3 chose the arrangement, and but for magnetic metals and some other magnets set the film's thinning and inner displacements and each slab's far face, which DFT holds as they are. r²SCAN+rVV10 in our DFT code (PAW, 480 eV, dipole correction) relaxed up to 6 Å on each side of the interface, and the same atoms of each slab alone, for up to three pairs of endings. The values are those of the pair with the highest work of separation less the cost of its two cuts, which is the potential's less what the bare slabs gain in DFT.", "check_against_measurements": {"summary": "The works were compared with published values for 30 pairs. The 6 pairs of solid elements, whose values rest on estimated surface energies, were 0.27 J/m² off (root mean square), but the 24 of a metal on a carbide, nitride or boride, mostly measured as liquid drops and then raised by 28% (the median by which the solid metals' calculated surface energies exceed their liquids' measured surface tensions), were 1.3 J/m² too high on average, and their differences hardly beat predicting none (1.15 against 1.26 J/m²). The work functions of 41 faces, nearly all of elements, were 0.31 eV off, and 0.11 eV too low on average. Works between other compounds, and the distance, are unchecked. About a fifth of the library was added after this comparison: most of its magnets, ordered alloys and semimetals, every crystal of over 24 atoms, and those with Pr, Nd or a noble gas.", "properties": {"work of separation": {"bar": "missed, with an error in a change of 1.18 J/m², against a bar of 0.45 and 1.44 for predicting no change", "least_change_taken_as_resolved": "1.45 J/m²"}, "contact potential": {"bar": "missed, with an error in a change of 0.41 eV, against a bar of 0.30 and 0.82 for predicting no change", "least_change_taken_as_resolved": "0.45 eV"}}}, "warnings": ["Nothing tests how far the two crystals would react in time, or whether this interface could be grown. Other faces, endings or oxygen contents can give very different values."], "substrate": {"formula": "NiSi2", "space_group": "Fm-3m", "lattice_lengths_A": [5.375, 5.375, 5.375], "face": "(110)", "cells_in_the_ending": 1, "outer_planes_before_relaxing": "NiSi₂, NiSi₂ at 1.9 Å", "on_the_relaxed_bare_face": "each element's outermost atom lies at a depth of 0.0 Å for Si and 0.1 Å for Ni", "bare_work_function_eV": 4.72}, "film": {"formula": "TiSi2", "space_group": "Cmcm", "lattice_lengths_A": [3.522, 13.501, 3.563], "face": "(021)", "cells_in_the_ending": 1, "outer_planes_before_relaxing": "Si, Si at 0.4 Å, Ti₂ at 1.2 Å, Si at 1.9 Å", "on_the_relaxed_bare_face": "each element's outermost atom lies at a depth of 0.0 Å for Si and 1.0 Å for Ti", "note": "The lattice lengths are the unstrained crystal's, and the bare levels the strained film's.", "bare_work_function_eV": 4.91}, "fit": "3 cells of TiSi₂(021) on 4 of NiSi₂(110), with [3-12] along [1-1-1], in 81.7 Å² and 156 atoms; the film is strained by +1.7% and −0.4% in the plane and −0.4% along its normal", "values": {"work_of_separation_J_per_m2": 2.23, "shortest_distance_across_A": 2.17, "contact_potential_eV": 0.18}, "standard_errors": {}, "definitions": {"work_of_separation_J_per_m2": "The energy to part the interface into two relaxed slabs, with the film still strained.", "shortest_distance_across_A": "The shortest distance between an atom of the substrate and one of the film.", "contact_potential_eV": "The film's work function less the substrate's, on the bare faces that join."}, "search": ["the learned potential PET-MAD, with D3's dispersion, relaxed 32 placings, and has a work of separation of 2.55 J/m² for this one", "NiSi₂ ends, before relaxing and in one cell of its face, in NiSi₂, NiSi₂ at 1.9 Å", "TiSi₂ ends, before relaxing and in one cell of its face, in Si, Si at 0.4 Å, Ti₂ at 1.2 Å, Si at 1.9 Å"], "other_endings": [], "bonding": "shortest distance across 2.17 Å (Si–Ni, the film's atom first); contacts within 1.17 times their covalent radii and 0.7 Å of both atoms' shortest: Si–Ni 4.9 per nm² at 2.17–2.31 Å, Si–Si 9.8 per nm² at 2.39–2.45 Å, Ti–Si 7.3 per nm² at 2.67–2.86 Å", "structure": {"cell_A": [[7.601, 5.375, 0.0], [-7.601, 5.375, 0.0], [0.0, 0.0, 38.4]], "symbols": "Ni Si Si Ni Si Si Ni Si Si Ni Si Si Ni Si Si Ni Si Si Ni Si Si Ni Si Si Ni Si Si Ni Si Si Ni Si Si Ni Si Si Ni Si Si Ni Si Si Ni Si Si Ni Si Si Ni Si Si Ni Si Si Ni Si Si Ni Si Si Ni Si Si Ni Si Si Ni Si Si Ni Si Si Ni Si Si Ni Si Si Ni Si Si Ni Si Si Si Si Ti Ti Si Si Si Si Ti Ti Si Si Si Si Ti Ti Si Si Si Si Ti Ti Si Si Si Si Ti Ti Si Si Si Si Ti Ti Si Si Si Si Ti Ti Si Si Si Si Ti Ti Si Si Si Si Ti Ti Si Si Si Si Ti Ti Si Si Si Si Ti Ti Si Si Si Si Ti Ti Si Si", "substrate_atoms": 84, "positions_from_the_learned_potential_A": [[-3.8, 5.38, 7.06], [-1.9, 6.8, 6.95], [-1.9, 9.33, 6.94], [-1.9, 8.06, 8.99], [3.8, 4.03, 8.84], [-3.8, 6.73, 8.84], [-3.8, 5.38, 10.79], [-1.9, 6.7, 10.79], [5.7, 4.05, 10.79], [-1.9, 8.06, 12.67], [3.8, 4.03, 12.67], [-3.8, 6.72, 12.67], [-3.8, 5.38, 14.54], [-1.9, 6.73, 14.59], [-1.9, 9.39, 14.59], [-1.88, 8.06, 16.53], [3.83, 4.02, 16.45], [-3.78, 6.72, 16.45], [-3.93, 5.29, 18.21], [-1.78, 6.73, 18.5], [-1.78, 9.38, 18.5], [0.0, 0.0, 7.06], [1.9, 1.43, 6.95], [1.9, 3.95, 6.94], [1.9, 2.69, 8.99], [0.0, 4.03, 8.84], [0.0, 1.35, 8.84], [-0.0, 0.0, 10.79], [-5.7, 6.7, 10.79], [1.9, 4.05, 10.79], [1.9, 2.69, 12.67], [0.0, 4.03, 12.67], [-0.0, 1.34, 12.67], [0.0, 10.73, 14.56], [-5.7, 6.71, 14.56], [1.9, 4.04, 14.56], [1.92, 2.68, 16.42], [-0.0, 3.99, 16.39], [-0.0, 1.38, 16.39], [-0.13, 0.22, 18.31], [1.94, 1.41, 18.37], [1.94, 3.95, 18.37], [0.0, 5.38, 7.06], [1.9, 6.8, 6.95], [1.9, 9.33, 6.94], [1.9, 8.06, 8.99], [0.0, 9.4, 8.84], [0.0, 6.73, 8.84], [-0.0, 5.38, 10.79], [1.9, 6.7, 10.79], [-5.7, 4.05, 10.79], [1.9, 8.06, 12.67], [-0.0, 9.41, 12.67], [0.0, 6.72, 12.67], [0.0, 5.39, 14.56], [1.88, 6.73, 14.59], [1.88, 9.39, 14.59], [1.86, 8.06, 16.53], [-0.01, 9.47, 16.53], [-0.01, 6.65, 16.53], [-0.13, 5.15, 18.3], [1.73, 6.66, 18.46], [1.73, 9.46, 18.46], [3.8, 5.38, 7.06], [-1.9, 1.43, 6.95], [-1.9, 3.95, 6.94], [-1.9, 2.69, 8.99], [-3.8, 4.03, 8.84], [3.8, 6.73, 8.84], [3.8, 5.38, 10.79], [5.7, 6.7, 10.79], [-1.9, 4.05, 10.79], [-1.9, 2.69, 12.67], [-3.8, 4.03, 12.67], [3.8, 6.72, 12.67], [3.8, 5.37, 14.54], [5.7, 6.69, 14.52], [-1.9, 4.06, 14.53], [-1.91, 2.68, 16.33], [-3.83, 4.0, 16.4], [3.77, 6.75, 16.4], [3.67, 5.44, 18.21], [5.57, 6.78, 18.22], [-2.03, 3.96, 18.22], [-0.71, 0.89, 31.46], [-4.84, 6.27, 31.07], [-2.3, 2.68, 30.41], [0.9, 2.68, 30.18], [3.49, 2.68, 29.59], [-0.93, 0.89, 29.15], [-6.29, 6.27, 28.37], [-3.24, 2.69, 27.96], [-0.69, 2.68, 27.3], [2.6, 2.68, 27.03], [5.14, 6.27, 26.42], [0.65, 0.9, 26.05], [-4.72, 6.26, 25.22], [-1.62, 2.69, 24.85], [0.92, 2.68, 24.17], [-3.39, 8.06, 23.96], [-0.84, 0.88, 23.3], [-5.32, 6.24, 22.92], [-3.02, 2.68, 22.07], [-0.12, 2.69, 21.69], [2.44, 2.68, 21.12], [5.8, 6.14, 20.81], [0.72, 0.82, 20.36], [-3.63, 6.5, 19.99], [-0.71, 8.06, 31.46], [2.77, 8.06, 31.07], [5.3, 4.48, 30.41], [0.9, 9.85, 30.18], [-4.11, 4.48, 29.59], [-0.93, 8.06, 29.15], [1.31, 8.06, 28.37], [4.36, 4.48, 27.96], [-0.69, 9.85, 27.3], [-5.01, 4.47, 27.03], [-2.46, 8.06, 26.42], [0.65, 8.06, 26.05], [2.88, 8.06, 25.22], [5.96, 4.49, 24.87], [0.93, 9.84, 24.22], [-3.39, 4.46, 23.94], [-0.83, 8.06, 23.36], [2.32, 8.06, 22.91], [4.57, 4.47, 22.22], [-0.0, 9.79, 21.79], [-4.99, 4.44, 21.1], [-1.79, 8.06, 20.89], [0.81, 8.06, 20.23], [-3.43, 2.69, 19.78], [-0.71, 4.48, 31.46], [2.77, 4.48, 31.07], [-2.3, 6.27, 30.41], [0.9, 6.27, 30.18], [3.49, 6.27, 29.59], [-0.93, 4.48, 29.15], [1.31, 4.48, 28.37], [-3.24, 6.27, 27.96], [-0.69, 6.27, 27.3], [2.6, 6.27, 27.03], [-2.46, 4.48, 26.42], [0.65, 4.48, 26.05], [2.88, 4.47, 25.22], [-1.64, 6.26, 24.87], [0.93, 6.28, 24.22], [4.21, 6.28, 23.94], [-0.83, 4.5, 23.3], [2.28, 4.5, 22.92], [-3.03, 6.27, 22.22], [-0.01, 6.33, 21.79], [2.6, 6.3, 21.1], [-1.8, 4.6, 20.81], [0.72, 4.55, 20.36], [3.97, 4.24, 19.99]], "relaxed_positions_A": [[-3.8, 5.38, 7.06], [-1.9, 6.8, 6.95], [-1.9, 9.33, 6.94], [-1.9, 8.06, 8.99], [3.8, 4.03, 8.84], [-3.8, 6.73, 8.84], [-3.8, 5.38, 10.79], [-1.9, 6.7, 10.79], [5.7, 4.05, 10.79], [-1.9, 8.06, 12.67], [3.8, 4.03, 12.67], [-3.8, 6.72, 12.67], [-3.81, 5.38, 14.54], [-1.9, 6.74, 14.61], [-1.9, 9.39, 14.61], [-1.87, 8.06, 16.55], [3.82, 4.03, 16.44], [-3.78, 6.72, 16.44], [-3.92, 5.32, 18.21], [-1.78, 6.74, 18.54], [-1.78, 9.38, 18.54], [0.0, 0.0, 7.06], [1.9, 1.43, 6.95], [1.9, 3.95, 6.94], [1.9, 2.69, 8.99], [0.0, 4.03, 8.84], [0.0, 1.35, 8.84], [-0.0, 0.0, 10.79], [-5.7, 6.7, 10.79], [1.9, 4.05, 10.79], [1.9, 2.69, 12.67], [0.0, 4.03, 12.67], [0.0, 1.34, 12.67], [-0.01, 10.73, 14.55], [-5.71, 6.71, 14.57], [1.89, 4.04, 14.57], [1.93, 2.69, 16.43], [-0.01, 3.99, 16.4], [-0.01, 1.38, 16.41], [-0.1, 0.19, 18.32], [1.92, 1.43, 18.38], [1.92, 3.95, 18.38], [0.0, 5.38, 7.06], [1.9, 6.8, 6.95], [1.9, 9.33, 6.94], [1.9, 8.06, 8.99], [0.0, 9.4, 8.84], [0.0, 6.73, 8.84], [-0.0, 5.38, 10.79], [1.9, 6.7, 10.79], [-5.7, 4.05, 10.79], [1.9, 8.06, 12.67], [0.0, 9.41, 12.67], [0.0, 6.72, 12.67], [-0.01, 5.39, 14.55], [1.88, 6.73, 14.6], [1.88, 9.4, 14.6], [1.86, 8.06, 16.52], [-0.01, 9.46, 16.54], [-0.01, 6.66, 16.54], [-0.1, 5.18, 18.32], [1.75, 6.67, 18.47], [1.75, 9.45, 18.47], [3.8, 5.38, 7.06], [-1.9, 1.43, 6.95], [-1.9, 3.95, 6.94], [-1.9, 2.69, 8.99], [-3.8, 4.03, 8.84], [3.8, 6.73, 8.84], [3.8, 5.38, 10.79], [5.7, 6.7, 10.79], [-1.9, 4.05, 10.79], [-1.9, 2.69, 12.67], [-3.8, 4.03, 12.67], [3.8, 6.72, 12.67], [3.79, 5.36, 14.54], [5.69, 6.68, 14.53], [-1.91, 4.06, 14.53], [-1.92, 2.69, 16.35], [-3.83, 4.0, 16.4], [3.77, 6.75, 16.4], [3.68, 5.43, 18.21], [5.58, 6.77, 18.26], [-2.02, 3.97, 18.26], [-0.75, 0.89, 31.55], [-4.87, 6.27, 31.17], [-2.34, 2.69, 30.51], [0.86, 2.68, 30.27], [3.45, 2.69, 29.68], [-0.97, 0.89, 29.24], [-6.33, 6.27, 28.46], [-3.28, 2.69, 28.06], [-0.73, 2.69, 27.39], [2.56, 2.68, 27.13], [5.11, 6.27, 26.51], [0.61, 0.9, 26.14], [-4.76, 6.27, 25.31], [-1.65, 2.69, 24.92], [0.9, 2.69, 24.24], [-3.42, 8.06, 24.03], [-0.85, 0.88, 23.36], [-5.34, 6.25, 23.0], [-3.02, 2.69, 22.09], [-0.14, 2.69, 21.69], [2.43, 2.69, 21.17], [5.8, 6.1, 20.83], [0.72, 0.83, 20.38], [-3.66, 6.51, 20.01], [-0.75, 8.06, 31.55], [2.73, 8.06, 31.17], [5.26, 4.48, 30.51], [0.86, 9.85, 30.27], [-4.15, 4.48, 29.68], [-0.97, 8.06, 29.24], [1.27, 8.06, 28.46], [4.32, 4.48, 28.06], [-0.73, 9.85, 27.39], [-5.04, 4.48, 27.13], [-2.49, 8.06, 26.51], [0.61, 8.06, 26.14], [2.84, 8.06, 25.31], [5.94, 4.48, 24.94], [0.93, 9.85, 24.3], [-3.41, 4.46, 24.01], [-0.83, 8.06, 23.41], [2.32, 8.06, 22.98], [4.52, 4.46, 22.25], [0.01, 9.79, 21.82], [-4.98, 4.46, 21.16], [-1.77, 8.06, 20.94], [0.83, 8.06, 20.26], [-3.43, 2.69, 19.79], [-0.75, 4.48, 31.55], [2.73, 4.48, 31.17], [-2.34, 6.27, 30.51], [0.86, 6.27, 30.27], [3.45, 6.27, 29.68], [-0.97, 4.48, 29.24], [1.27, 4.48, 28.46], [-3.28, 6.27, 28.06], [-0.73, 6.27, 27.39], [2.56, 6.27, 27.13], [-2.49, 4.48, 26.51], [0.61, 4.48, 26.14], [2.84, 4.48, 25.31], [-1.66, 6.26, 24.94], [0.93, 6.27, 24.3], [4.19, 6.28, 24.01], [-0.85, 4.49, 23.36], [2.26, 4.5, 23.0], [-3.08, 6.28, 22.25], [0.01, 6.33, 21.82], [2.62, 6.29, 21.16], [-1.8, 4.65, 20.83], [0.72, 4.54, 20.38], [3.94, 4.24, 20.01]], "largest_force_eV_per_A": 0.016}, "run_times": ["structure search with the learned potential PET-MAD and D3 (156 atoms): 237 s on 16 vCPUs (Intel Xeon).", "r²SCAN+rVV10 relaxation of a slab in our DFT code, 3 runs (72 to 156 atoms): 38 to 275 s each on 16 vCPUs (AMD EPYC).", "r²SCAN+rVV10 single point of a slab in our DFT code, 3 runs (72 to 156 atoms): 35 to 240 s each on 16 vCPUs (AMD EPYC)."]}